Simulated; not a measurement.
{"material": "amorphous SiO₂/largely crystalline HfO₂ with an oxide layer of 50% Be and 50% P, at 3.6×10¹⁴ cations/cm²", "family": "thinner and thicker dipole layers between amorphous silica and largely crystalline hafnia", "design": {"dopant": "P", "codopant": "Be", "share": 50, "cations": 4}, "added_cations_1e14_per_cm2": {"Be": 1.81, "P": 1.81}, "method": "Learned potentials made this structure. NEP89 quenched the two films, and PET-MAD relaxed them, and then, with every mass set to 25 u, melted the middle of the stack at 5000 K, held it at 3200 K for 4.5 ps, cooled it to 1400 K in 9 ps and then to 100 K, and relaxed it. r²SCAN at 500 eV (PAW, Γ point, dipole correction) then relaxed it for up to 12 steps, towards 0.12 eV/Å. Atoms tagged 0 stayed where the potentials put them, and those tagged 2 moved as one body. The undoped stacks' and crystalline oxides' values were calculated beforehand in the DFT code, with the same PAW files. A threshold shift is the vacuum step of a blank, which is the same stack with a layer of HfO₂, less this stack's. In trials with P alone, at eight cations a cell, no chain of bonds joined the silica to the hafnia in 3 of 16 cells. The shift of such a cell is that of two separate faces with the oxide between them, and not of a bonded gate stack. The blank's layer has as many cations as this one. What HSE06 adds to the blank is taken from a blank with eight. No cell was tested for whether bonds still join the silica to the hafnia.", "check_against_measurements": "At this dose the method failed its check. With La, Al and Y, mean shifts from the blank were 0.165 V off, where predicting no shift gives 0.166, though the three came out in the measured order. From the stack with no layer, which wasn't the check's zero, they were 0.05 V off. The measured values were interpolated or scaled from other doses, and the other elements and quantities are unchecked at this one. No measured shift was compared for Be. No measured shift was compared for P.", "limits": "There is no silicon channel, gate metal or fixed charge, and the layer was put at the interface by hand. The potentials have no explicit long-range electrostatics. PET-MAD's energies favour large dipoles more than r²SCAN's do, so it probably exaggerates differences between layers. The slab's free faces can set its gap. The melt's height is fixed by an assumed volume for each oxide, which the added thickness mostly repeats.", "note": "This is one small glass. Its step scatters from glass to glass by 0.6 to 1.2 V, depending on the layer, so only the mean of many is a prediction. A state's shares are as the DFT code divides it among the atoms, and another division would give other shares.", "zero_of_the_shifts": "The blank only adds HfO₂ to HfO₂, which should shift nothing, yet its vacuum step lies 0.21 ± 0.05 V from that of the stack with no layer, for an unknown cause. So the zero of these shifts is unsure by about that much, and those from the blank were mostly more negative than the measured ones. This layer's mean shift is negative from the blank and positive from the stack with no layer, so the calculation doesn't show which way it moves a threshold.", "threshold_shift_of_all_cells_V": {"mean": -0.17, "standard_error": 0.089, "cells": 127, "mean_from_the_stack_with_no_layer": 0.041}, "left_out_of_the_mean_because": "the gap was under 0.2 eV", "r2SCAN": {"vacuum_step_hafnia_less_silica_eV": -3.941, "slab_gap_eV": 0.062, "highest_filled_state_shares": {"O": 0.93, "Si": 0.06, "Hf": 0.01, "P": 0.0, "Be": 0.0}, "lowest_empty_state_shares": {"O": 0.41, "Si": 0.0, "Hf": 0.59, "P": 0.0, "Be": 0.0}, "threshold_shift_V": 2.519, "largest_force_left_eV_per_angstrom": 0.067, "dopants": {"Be": {"effective_coordination_number": 2.84, "oxygen_bond_angstrom": 1.538, "share_of_its_oxygens_on_Si": 0.5, "share_of_its_oxygens_on_Hf": 0.17}, "P": {"effective_coordination_number": 3.97, "oxygen_bond_angstrom": 1.531, "share_of_its_oxygens_on_Si": 0.38, "share_of_its_oxygens_on_Hf": 0.38}}, "Si_O_Si_bridges": 42, "oxygens_on_one_Si": 12, "O_O_bonds": 0}, "structure_from_the_learned_potentials": {"cell_angstrom": [10.5, 10.5, 28.0], "elements": "O Si Si Si O O O Si O O O O O O O Si O O Si Si O O Si O O Si O O Si O Si O Si O Si O O O Si O O O O O Si Si O O O Si O O O O Si O O Si O O O O O Si O Si O Si Si Si O O O O Hf O O O Hf Hf O Hf O Hf Hf O O Hf O O O O Hf O O O O Hf Hf O O O Hf O O Hf O O O O Hf O Hf Hf O O Hf Hf Hf O O O O O O O O O Hf O O Hf Hf Hf Hf O O O O Hf O O O O O P Be O P O O O O Be O", "tags": "00010101100101010011101101110001011110000001000010010101011110101100010112121211111222221212111212222222112122211212121121221211112122121122211111111111111", "positions_angstrom": [[7.743, 0.365, 5.695], [9.655, 6.299, 8.314], [7.18, 1.645, 6.57], [8.298, 7.395, 11.018], [1.966, 5.513, 5.897], [2.759, 4.066, 9.785], [10.245, 7.582, 7.529], [2.709, 9.38, 10.383], [2.623, 0.462, 10.776], [6.762, 8.245, 5.5], [7.498, 1.3, 8.148], [0.059, 0.363, 11.117], [8.402, 5.485, 7.663], [5.486, 0.728, 12.157], [0.429, 5.288, 8.235], [0.077, 9.318, 11.585], [3.124, 0.401, 6.921], [3.268, 7.054, 7.659], [3.216, 5.975, 13.097], [1.703, 4.242, 11.011], [4.101, 2.86, 14.637], [9.973, 4.476, 5.943], [5.051, 7.357, 11.046], [6.173, 1.479, 14.656], [5.882, 6.712, 7.488], [8.652, 5.811, 13.738], [7.216, 10.355, 10.275], [7.755, 2.176, 11.641], [1.796, 0.036, 7.791], [5.55, 1.588, 6.371], [4.544, 6.226, 8.246], [4.108, 8.686, 10.815], [3.195, 3.532, 8.338], [8.923, 6.737, 9.691], [0.068, 4.979, 15.674], [1.419, 8.615, 11.026], [10.204, 5.754, 14.339], [1.057, 1.199, 8.686], [6.973, 10.341, 8.697], [4.412, 6.795, 5.361], [4.245, 4.676, 7.864], [9.366, 8.758, 5.509], [4.045, 2.17, 8.446], [4.563, 6.613, 12.425], [7.913, 9.271, 6.09], [8.308, 4.665, 6.266], [7.144, 5.593, 5.462], [2.264, 9.379, 8.837], [0.566, 5.321, 10.939], [2.872, 6.86, 6.082], [5.365, 10.351, 8.339], [4.716, 6.371, 9.824], [7.734, 9.245, 7.738], [6.045, 7.603, 19.036], [6.051, 6.814, 5.876], [1.166, 2.68, 11.112], [7.751, 3.126, 6.24], [7.095, 0.736, 11.636], [9.146, 8.764, 11.182], [2.143, 7.249, 13.075], [8.602, 6.583, 12.352], [1.903, 3.441, 7.326], [6.66, 7.64, 11.0], [0.908, 4.65, 6.803], [2.652, 4.678, 12.339], [5.982, 0.157, 13.606], [0.64, 10.018, 6.82], [0.274, 8.526, 6.329], [4.538, 0.976, 7.488], [1.228, 1.255, 10.382], [1.712, 7.989, 5.691], [7.489, 10.333, 13.033], [7.899, 6.785, 14.881], [2.178, 5.753, 20.818], [9.819, 2.335, 18.62], [10.151, 2.257, 20.611], [8.609, 9.392, 16.789], [2.178, 9.253, 20.821], [4.491, 2.474, 18.47], [5.031, 5.865, 18.53], [5.992, 2.106, 17.313], [10.039, 5.546, 18.503], [6.139, 9.19, 16.901], [3.644, 9.252, 22.218], [6.308, 0.509, 21.116], [7.424, 2.26, 20.819], [4.896, 5.758, 20.634], [6.308, 7.507, 21.116], [0.846, 9.396, 17.316], [4.939, 0.506, 22.591], [0.779, 7.426, 18.916], [7.754, 4.009, 22.635], [9.76, 9.099, 18.481], [8.629, 4.032, 18.877], [0.716, 3.901, 18.912], [7.421, 9.258, 20.821], [2.592, 9.538, 14.089], [3.644, 2.251, 22.218], [8.901, 2.257, 22.199], [10.193, 7.507, 22.566], [7.753, 0.51, 22.634], [10.149, 5.756, 20.611], [3.643, 5.752, 22.216], [4.896, 9.257, 20.635], [3.365, 9.386, 16.626], [2.23, 0.45, 17.477], [2.496, 7.501, 22.634], [1.04, 3.706, 15.491], [2.496, 4.002, 22.634], [4.939, 7.503, 22.591], [1.064, 0.502, 21.099], [5.95, 4.001, 18.973], [1.893, 7.67, 17.15], [1.064, 4.002, 21.096], [3.682, 0.465, 18.768], [2.496, 0.502, 22.639], [7.297, 3.842, 17.206], [8.901, 5.756, 22.198], [2.98, 3.995, 15.799], [3.825, 4.417, 17.638], [10.194, 4.004, 22.567], [9.234, 4.776, 16.61], [10.192, 0.507, 22.567], [4.939, 4.006, 22.592], [3.63, 7.341, 18.147], [4.897, 2.259, 20.635], [8.54, 2.158, 16.991], [6.201, 0.218, 19.0], [4.854, 9.194, 18.441], [6.533, 5.847, 17.188], [2.179, 2.251, 20.82], [7.48, 7.611, 16.583], [1.063, 7.503, 21.096], [8.9, 9.256, 22.199], [7.374, 0.455, 17.38], [7.423, 5.757, 20.819], [8.836, 7.26, 18.112], [6.257, 3.851, 15.447], [7.754, 7.507, 22.633], [6.308, 4.008, 21.117], [10.149, 9.257, 20.611], [2.96, 2.188, 16.99], [0.891, 0.918, 18.871], [8.222, 4.308, 13.485], [5.907, 3.401, 12.997], [5.625, 2.941, 14.387], [3.809, 9.498, 15.046], [0.938, 5.849, 16.848], [1.575, 8.419, 13.894], [0.306, 9.006, 13.233], [3.364, 5.619, 14.699], [8.834, 0.426, 18.816], [5.161, 9.602, 14.44], [7.458, 3.357, 12.568], [1.226, 7.859, 15.262]]}, "structure_after_r2SCAN": {"cell_angstrom": [10.5, 10.5, 28.0], "elements": "O Si Si Si O O O Si O O O O O O O Si O O Si Si O O Si O O Si O O Si O Si O Si O Si O O O Si O O O O O Si Si O O O Si O O O O Si O O Si O O O O O Si O Si O Si Si Si O O O O Hf O O O Hf Hf O Hf O Hf Hf O O Hf O O O O Hf O O O O Hf Hf O O O Hf O O Hf O O O O Hf O Hf Hf O O Hf Hf Hf O O O O O O O O O Hf O O Hf Hf Hf Hf O O O O Hf O O O O O P Be O P O O O O Be O", "tags": "00010101100101010011101101110001011110000001000010010101011110101100010112121211111222221212111212222222112122211212121121221211112122121122211111111111111", "positions_angstrom": [[7.743, 0.365, 5.695], [9.655, 6.299, 8.314], [7.18, 1.645, 6.57], [8.27, 7.322, 11.018], [1.966, 5.513, 5.897], [2.716, 4.024, 9.784], [10.245, 7.582, 7.529], [2.721, 9.353, 10.376], [2.616, 0.424, 10.795], [6.762, 8.245, 5.5], [7.498, 1.3, 8.148], [0.063, 0.265, 11.103], [8.402, 5.485, 7.663], [5.525, 0.516, 12.122], [0.429, 5.288, 8.235], [0.094, 9.224, 11.566], [3.124, 0.401, 6.921], [3.268, 7.054, 7.659], [3.227, 5.807, 13.053], [1.652, 4.189, 11.017], [4.073, 2.562, 14.492], [9.973, 4.476, 5.943], [5.035, 7.308, 11.056], [6.179, 1.243, 14.588], [5.882, 6.712, 7.488], [8.636, 5.6, 13.65], [7.27, 10.223, 10.252], [7.849, 1.944, 11.691], [1.796, 0.036, 7.791], [5.55, 1.588, 6.371], [4.544, 6.226, 8.246], [4.108, 8.645, 10.84], [3.195, 3.532, 8.338], [8.907, 6.73, 9.683], [-0.008, 4.69, 15.563], [1.457, 8.551, 11.036], [10.166, 5.57, 14.292], [1.057, 1.199, 8.686], [6.973, 10.341, 8.697], [4.412, 6.795, 5.361], [4.245, 4.676, 7.864], [9.366, 8.758, 5.509], [4.045, 2.17, 8.446], [4.556, 6.532, 12.437], [7.913, 9.271, 6.09], [8.308, 4.665, 6.266], [7.144, 5.593, 5.462], [2.264, 9.379, 8.837], [0.559, 5.274, 11.074], [2.872, 6.86, 6.082], [5.365, 10.351, 8.339], [4.709, 6.338, 9.83], [7.734, 9.245, 7.738], [5.903, 7.278, 18.968], [6.051, 6.814, 5.876], [1.126, 2.614, 11.117], [7.751, 3.126, 6.24], [7.15, 0.531, 11.636], [9.149, 8.657, 11.264], [2.102, 7.032, 13.021], [8.511, 6.41, 12.309], [1.903, 3.441, 7.326], [6.64, 7.603, 11.039], [0.908, 4.65, 6.803], [2.721, 4.482, 12.34], [5.996, -0.097, 13.549], [0.64, 10.018, 6.82], [0.274, 8.526, 6.329], [4.538, 0.976, 7.488], [1.215, 1.211, 10.375], [1.712, 7.989, 5.691], [7.508, 10.084, 13.014], [7.849, 6.507, 14.841], [2.009, 5.42, 20.728], [9.702, 2.012, 18.521], [9.982, 1.924, 20.522], [8.51, 9.08, 16.717], [2.01, 8.92, 20.731], [4.373, 2.15, 18.339], [4.922, 5.531, 18.427], [5.881, 1.791, 17.21], [9.924, 5.232, 18.4], [6.035, 8.864, 16.853], [3.476, 8.919, 22.128], [6.14, 0.176, 21.026], [7.255, 1.927, 20.729], [4.728, 5.425, 20.544], [6.14, 7.174, 21.027], [0.766, 9.064, 17.268], [4.771, 0.173, 22.501], [0.658, 7.094, 18.848], [7.586, 3.676, 22.545], [9.657, 8.785, 18.382], [8.511, 3.713, 18.783], [0.596, 3.582, 18.849], [7.253, 8.925, 20.732], [2.616, 9.295, 14.044], [3.476, 1.918, 22.128], [8.732, 1.924, 22.109], [10.025, 7.174, 22.476], [7.584, 0.177, 22.544], [9.981, 5.423, 20.521], [3.474, 5.419, 22.126], [4.727, 8.924, 20.545], [3.315, 9.095, 16.568], [2.123, 0.147, 17.356], [2.328, 7.168, 22.545], [0.992, 3.447, 15.363], [2.328, 3.669, 22.544], [4.771, 7.17, 22.502], [0.896, 0.169, 21.009], [5.814, 3.668, 18.896], [1.802, 7.34, 17.052], [0.896, 3.669, 21.007], [3.53, 0.16, 18.687], [2.327, 0.169, 22.549], [7.202, 3.526, 17.1], [8.732, 5.423, 22.109], [2.938, 3.711, 15.614], [3.746, 4.097, 17.491], [10.026, 3.671, 22.477], [9.172, 4.424, 16.518], [10.023, 0.174, 22.477], [4.771, 3.673, 22.503], [3.53, 7.009, 18.052], [4.728, 1.926, 20.546], [8.426, 1.829, 16.91], [6.045, -0.078, 18.915], [4.719, 8.873, 18.342], [6.455, 5.532, 17.136], [2.01, 1.918, 20.731], [7.381, 7.298, 16.512], [0.895, 7.17, 21.007], [8.731, 8.923, 22.109], [7.258, 0.135, 17.302], [7.254, 5.424, 20.73], [8.726, 6.943, 18.043], [6.162, 3.597, 15.372], [7.586, 7.174, 22.543], [6.14, 3.675, 21.027], [9.981, 8.924, 20.522], [2.87, 1.874, 16.849], [0.762, 0.589, 18.771], [8.232, 4.084, 13.473], [5.924, 3.178, 12.912], [5.6, 2.678, 14.272], [3.816, 9.232, 14.99], [0.82, 5.556, 16.772], [1.568, 8.211, 13.826], [0.316, 8.867, 13.222], [3.354, 5.429, 14.686], [8.696, 0.109, 18.747], [5.182, 9.364, 14.416], [7.496, 3.142, 12.534], [1.203, 7.629, 15.194]]}, "run_times": ["melt and quench of 2 cells with the learned potential PET-MAD, 64 runs (155 atoms): 3,953 to 5,178 s each on 4 vCPUs (AMD EPYC).", "r²SCAN relaxation, 128 runs (155 atoms): 99 to 904 s each on 16 vCPUs (AMD EPYC, Intel Xeon).", "HSE06 single point, 3 runs (155 atoms): 358 to 512 s each on 16 vCPUs (AMD EPYC)."]}